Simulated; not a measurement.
{"formula": "Au2RhIn", "space_group": "P4/mmm", "property": "plasma frequency and Fermi velocity", "method": {"name": "r²SCAN", "program": "The DFT code and BoltzTraP2 26.3.1", "known_error": "In our tests on 28 metals, its plasma frequencies missed the measured ones by 13% in the median and were mostly too high, most of all in the magnets Fe and FeSn, at 1.7 and 2.6 times the measured."}, "notes": ["BoltzTraP2 interpolated the bands from 648 irreducible k-points. The sums over the Fermi surface are at 300 K, without spin–orbit coupling. The plasma frequency is Drude's, unscreened. All electrons are taken to have one mean free path λ, which isn't calculated. Correlations that make electrons heavier are left out."], "structure": {"cell": {"a": 3.987, "c": 4.281}, "sites": [["Au", "2e", 0, 0.5, 0.5], ["Rh", "1a", 0, 0, 0], ["In", "1c", 0.5, 0.5, 0]], "relaxed_in": "r²SCAN", "starting_structure": "a calculated one from the Alexandria database"}, "values": {"plasma_frequency_eV": 4.98, "rms_fermi_velocity_1e5_m_per_s": 8.63, "resistivity_times_mean_free_path_1e-16_ohm_m2": 18.1, "lowest_plasma_frequency_eV": 2.69, "highest_plasma_frequency_eV": 5.79, "resistivity_times_mean_free_path_along_best_axis_1e-16_ohm_m2": 13.8, "resistivity_times_mean_free_path_along_worst_axis_1e-16_ohm_m2": 47.5}, "ground_state": {"method": "r²SCAN", "program": "dft", "energy_above_hull_meV_per_atom": 17, "magnetic_order": "none"}, "notes_on_the_results": {"notes": ["The plasma frequency is 5.79 eV in the ab plane and 2.69 along c, with a root mean square of 4.98. On their own k-mesh, these sums have 0.22 states per eV and atom at the Fermi level.", "The resistivity times λ is 13.8 × 10⁻¹⁶ Ω m² in the ab plane and 47.5 along c, with a harmonic mean of 18.1."]}, "run_times": {"this_property": ["r²SCAN single point with band energies, 5 runs (4 atoms, 600 k-points): from 9 s (bands at 112 k-points) to 14 s (bands at 320 k-points) on 4 vCPUs (AMD EPYC), summing to 58 s.", "BoltzTraP2, band interpolation and Boltzmann transport, 3 runs (4 atoms, 4 bands): from 8 s (112 irreducible k-points) to 12 s (648 irreducible k-points) on 4 vCPUs (Intel Xeon), summing to 29 s.", "Together these used 5.8 vCPU-minutes."]}}